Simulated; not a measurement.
{"formula": "WSe2", "space_group": "P6_3/mmc", "property": "point defect", "of": {"defect": "interstitial Ru"}, "method": {"name": "r²SCAN+rVV10 supercell at one k-point, searched from several starting structures in PBEsol, corrected for its size, and set against HSE06's band edges, with the energies of the states that are stable or nearly so from a larger supercell of 114 atoms", "program": "VASP 6.6.1, with our DFT code for the band edges and the permittivity, and pydefect 0.10.1 for the correction", "known_error": "Twenty-nine levels of Ti to Cu, nearly all in tetrahedral semiconductors, were 0.2 eV from measured ones on average, but both in gaps of over 3.5 eV were 0.8 too high; formation energies were 0.5 eV off for Schottky and Frenkel pairs, nearly all in halides, and a like calculation of neutral oxygen vacancies was 0.8 eV off; those tests had no larger supercell and no 4d or 5d guest."}, "notes": ["Charges from +4 to −2 were calculated, in a supercell of 54 atoms whose images lie 9.9 Å apart. There, at one mean-value k-point, away from Γ, VASP relaxed 25 defect structures with PBEsol, and then, with r²SCAN+rVV10, the best at each charge that the defect held. A relaxation stops, often at its first step in the second functional, once it is predicted to gain under 4 meV more in the first or 8 meV in the second, and that gain is counted. One that runs out of steps may have up to 50 meV left. The size correction (after Kumagai and Oba) uses a static permittivity of 6.4 to 14.6 by axis.", "Each charge's spin was chosen at a k-point that splits degenerate levels, and in PBEsol unless another came close there, so a higher one may be the true one. Only its likeliest places were calculated, so a lower one may have been missed. Only the nearest neighbours are listed, so longer bonds may be left out.", "The remaining notes are on the crystal's structure and ground state.", "The gap in r²SCAN+rVV10 is typically 20 to 30% too narrow, by our tests."], "caution": "Some of these results are doubtful; see the notes after them.", "structure": {"cell": {"a": 3.3, "c": 13.149}, "sites": [["W", "2c", "1/3", "2/3", 0.25], ["Se", "4f", "1/3", "2/3", 0.6233]], "relaxed_in": "r²SCAN+rVV10", "starting_structure": "a measured one from the Crystallography Open Database"}, "values": {"host_band_gap_eV": 1.5, "stable_charges": [2, 1, 0, -1, -2], "transition_levels": [{"charges": "+2/+1", "above_valence_band_eV": 0.22, "below_conduction_band_eV": 1.28}, {"charges": "+1/0", "above_valence_band_eV": 0.5, "below_conduction_band_eV": 1.0}, {"charges": "0/-1", "above_valence_band_eV": 0.9, "below_conduction_band_eV": 0.6}, {"charges": "-1/-2", "above_valence_band_eV": 1.21, "below_conduction_band_eV": 0.3}], "formation_energy_with_fermi_level_at_valence_band_top_eV": {"+2": 3.09, "+1": 3.31, "0": 3.81, "-1": 4.71, "-2": 5.91}, "formation_energy_with_fermi_level_in_mid_gap_eV": 3.81, "growth_for_these_energies": {"favours_the_defect": "most", "chemical_potentials_from_elements_at_0_K_eV": {"Ru": -0.02}, "in_equilibrium_with": ["solid RuSe₂ from the Materials Project", "solid W₃Ru₁₃ from our own calculations"]}, "unpaired_electrons": {"+2": 0, "+1": null, "0": 2, "-1": 1, "-2": 0}, "capture_of_a_carrier": {"charge_before": -1, "captures": "hole", "zero_phonon_line_eV": 0.9, "relaxation_energy_eV": 0.1, "mean_phonon_energy_meV": 26, "huang_rhys_factor": 3.9, "classical_barrier_to_nonradiative_capture_eV": 1.57, "emission_peak_if_radiative_eV": 0.8, "emission_width_at_300_K_eV": 0.18}}, "ground_state": {"method": "r²SCAN+rVV10", "program": "our DFT code", "energy_above_hull_meV_per_atom": 0, "magnetic_order": "none"}, "notes_on_the_results": {"notes": ["Aligned by the mean electrostatic potential, HSE06's valence-band top lies 0.18 eV below r²SCAN+rVV10's, and its conduction-band bottom 0.20 eV above r²SCAN+rVV10's, whose gap is 1.12 eV with the supercell's settings. These values leave out spin–orbit coupling, which narrows the ground state's gap by 0.08 eV. Unless it is said below, a deep level stays put while those edges move, so its depth changes by that edge's shift.", "With r²SCAN+rVV10, VASP also relaxed the states that are stable or nearly so in a larger supercell, of 114 atoms whose images lie 14.4 Å apart, and corrected them likewise. That changed their energies by +0.10 eV at +2, +0.05 eV at +1, +0.01 eV at 0, +0.02 eV at −1 and +0.12 eV at −2. The results include those changes, while the structures, the relaxation that follows a capture and any other state's energy are the first cell's. Counting from the valence-band top, the first cell alone gave (+2/+1) at 0.27 eV; (+1/0) at 0.54 eV; (0/−1) at 0.89 eV; (−1/−2) at 1.11 eV.", "At a charge of +2, it has 6 Se at 2.50 Å. At a charge of +1, with three unpaired electrons and 61% of the atoms' spin on one Ru, it has 4 Se at 2.37 Å. At a charge of 0, with two unpaired electrons and 62% of the atoms' spin on one Ru, it has 4 Se at 2.33 to 2.38 Å. At a charge of −1, with one unpaired electron and 43% of the atoms' spin on one Ru, it has 4 Se at 2.32 Å. At a charge of −2, it has 4 Se at 2.30 to 2.33 Å and 1 W at 2.76 Å.", "From its element at 0 K, whatever else that would form, it costs 0.02 eV less.", "At a charge of −1 the defect can capture a hole from the valence-band top, which frees 0.90 eV. The atoms then move, by 1.7 amu^½ Å in mass-weighted distance, and give 0.10 eV to phonons, so the emission peaks at 0.80 eV. By the forces that set off that motion, the phonons' mean energy is 26 meV, and so the Huang–Rhys factor is 3.9. That makes the band 0.12 eV wide at half its height in the cold, and 0.18 eV at 300 K. The two states' parabolas cross 1.6 eV up, which is the classical barrier to capture without light. Any error in HSE06's gap passes into these energies. Stiff modes rule the phonons' mean energy, so the Huang–Rhys factor is a lower bound. This isn't the light of a transition within Ru's own d or f shells, which wasn't calculated. In our tests in GaN, this method's emission peaks were 0.15 to 0.9 eV too low.", "Where Ru has a partly filled d or f shell, its levels are less sure, since r²SCAN misplaces such a shell. The spin isn't settled, since in the first supercell, with one unpaired electron the charge of +1 lies only about 0.15 eV higher than with three. That near the valence-band top, and at so high a charge, (+2/+1) may not lie in the gap at all, given the error of the correction for the cell's size. That near the conduction-band bottom, and at so high a charge, (−1/−2) may not lie in the gap at all, given the error of the correction for the cell's size.", "These numbers aren't settled, and are only for information. With the Fermi level at the valence-band top, the formation energy came out at 4.11 eV at a charge of +4.", "The functionals r²SCAN+rVV10, HSE06 and DD-RSH-CAM agree that this defect can turn positive (a donor level) or negative (an acceptor level), and that it is stable at a charge of +2, +1, 0, −1 and −2. A level counts here however deep it is, and needn't dope the crystal. Of the levels that can be compared, (0/−1) differs most: r²SCAN+rVV10, HSE06 and DD-RSH-CAM put it 60%, 75% and 81% of the way up their gaps, and differ by 21% of the gap. These results aren't independent: each hybrid starts from r²SCAN+rVV10's structures and spins and tries no other charge, and r²SCAN+rVV10 takes HSE06's band edges.", "Across a series of dopants between the atoms in this crystal, r²SCAN+rVV10, HSE06 and DD-RSH-CAM mostly agree on the trend of the levels that all three give as values. Among 8 dopants, 18 pairs of those levels have the same charges and lie at least 5% of the gap apart in some functional, and all three put 17 of these pairs in the same order. That leaves out any level that one of them doesn't settle, on which they may agree less. On whether a dopant can turn positive, negative, both or neither anywhere in the gap, they agree for 10 of the 11 whose stable charges all three give."]}, "run_times": {"this_property": ["Our DFT code, r²SCAN single point, 2 runs (6 atoms): 4 s (363 k-points) and 6 s (98 k-points) on 4 vCPUs.", "Our DFT code, r²SCAN single point with band energies, 3 runs (6 atoms): from 4 s (98 k-points, bands at 27 k-points) to 15 s (243 k-points, bands at 4 k-points) on 4 vCPUs, summing to 28 s.", "Our DFT code, HSE06 single point with band energies (6 atoms, 128 k-points, bands at 3 k-points): 21 s on 16 vCPUs (AMD EPYC).", "Our DFT code, r²SCAN DFPT Γ-point phonons, permittivity and Born charges with their ground state (6 atoms, 128 k-points, further k-points of its own for the field's response): 44 s on 4 vCPUs (AMD EPYC 9R45).", "pydefect, finite-size charge corrections, 33 runs: 1 to 4 s each on 4 vCPUs (AMD EPYC), summing to 70 s.", "Its runs, timed or not, include those on the perfect crystal, and any on an element, but not those behind its hull of competing phases."]}}